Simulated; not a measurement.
{"formula": "C8H11ClCoN3O5P", "space_group": "C2/m", "property": "band gap and magnetic moments under pressure", "method": {"name": "r²SCAN+rVV10, from cells of slightly less and more volume with the shape and atoms relaxed, at 0 K", "program": "dft", "known_error": "In our tests of r²SCAN on nine mostly stiff crystals without moments, the gap's dE/d ln V was on average 1.0 eV from the measured one and its dE/dP 7 meV per GPa, though a soft crystal's error per GPa can be many times that, and those tests say nothing of a magnet's slopes."}, "notes": ["Its molecules, chains or layers are only weakly bound to one another, so the modulus, and any slope per GPa, is rough.", "The remaining notes are on the crystal's structure and ground state.", "Without a U, the gap in r²SCAN+rVV10 of a compound with moments on an open d shell can be several times too narrow.", "r²SCAN+rVV10 can choose the wrong magnetic order, or give one to a crystal that really has none."], "caution": "Some of these results are doubtful; see the notes after them.", "values": {"gap_slope_with_pressure_meV_per_GPa": -30.4, "gap_slope_with_log_volume_eV": 0.64, "least_direct_gap_slope_with_log_volume_eV": 0.62, "log_moment_slope_with_log_volume": -0.01, "hydrostatic_bulk_modulus_GPa": 21.0}, "structure": {"cell": {"a": 20.755, "b": 7.373, "c": 8.321, "beta": 100.53}, "sites": [["Co", "4e", 0.25, 0.25, 0], ["C", "4i", 0.0286, 0, 0.2135], ["C", "4i", 0.0974, 0, 0.715], ["C", "8j", 0.002, 0.1642, 0.7657], ["C", "8j", 0.0648, 0.163, 0.7301], ["C", "8j", 0.1264, 0.1466, 0.1336], ["P", "4i", 0.1815, 0, 0.6875], ["O", "4i", 0.1751, 0, 0.4965], ["O", "4i", 0.2836, 0, 0.4002], ["O", "4i", 0.3994, 0, 0.6423], ["O", "8j", 0.214, 0.1738, 0.7592], ["N", "4i", 0.0908, 0, 0.1646], ["N", "8j", 0.18, 0.0927, 0.086], ["H", "4i", 0.2195, 0, 0.4573], ["H", "8j", 0.0218, 0.2926, 0.2224], ["H", "8j", 0.0895, 0.291, 0.72], ["H", "8j", 0.1259, 0.3998, 0.4107], ["H", "8j", 0.1131, 0.2866, 0.1448], ["H", "8j", 0.2137, 0.3922, 0.6677], ["Cl", "4i", 0.3265, 0, 0.0404]], "relaxed_in": "r²SCAN+rVV10", "starting_structure": "a measured one from the Crystallography Open Database"}, "ground_state": {"method": "r²SCAN+rVV10", "program": "dft", "energy_above_hull_meV_per_atom": 214, "band_gap_eV": 1.58, "magnetic_order": "ferromagnetic", "kind_of_order_is_decided_in_this_method": false}, "notes_on_the_results": {"notes": ["With 2% less and more volume (steps of 0.02 in ln V), and the shape and atoms relaxed, in the same magnetic order, the pressure changes by +0.45 and −0.39 GPa, which is a bulk modulus of 21.0 GPa. Each 1% of volume changes a by 0.14%, b by 0.26% and c by 0.50%, and the angles too.", "The r²SCAN+rVV10 gap changes by −13 meV when squeezed and by +13 meV when stretched, so dE/d ln V is 0.64 eV and dE/dP is −30.4 meV per GPa.", "The gap stays direct, so the least direct gap has nearly the same slope.", "The integral of the spin density's size, which is 0.10 μB per atom, changes by +0.01% when squeezed and by −0.01% when stretched, so d ln m/d ln V is −0.01. The net moment doesn't change.", "A small strain leads to a lower energy, so the structure may be unstable, and these results are for it with its symmetry kept.", "A slope of under 1 eV in the volume is within the method's error, so even its sign is unsure.", "The remaining notes are on the crystal's structure and ground state.", "The magnetic order is undecided, since the lowest states are too close to rank with confidence."]}, "run_times": {"this_property": ["r²SCAN+rVV10 relaxation in a fixed cell, 9 runs (60 atoms, 60 k-points, spin-polarised): from 61 s (1 step) to 3.7 min (9 steps) on 16 vCPUs (AMD EPYC), summing to 20 min.", "r²SCAN+rVV10 single point with band energies, 3 runs (60 atoms, 60 k-points, bands at 27 k-points, spin-polarised): 53 to 62 s each on 16 vCPUs (AMD EPYC), summing to 2.9 min.", "Together these used 6.2 vCPU-hours."]}}